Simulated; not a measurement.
{"formula": "YCoO3", "space_group": "Pnma", "property": "point defect", "of": {"defect": "Zr on Y's site"}, "method": {"name": "DD-RSH-CAM supercell at one k-point, with the atoms held where r²SCAN left them after a search in PBEsol, and corrected for its size", "program": "VASP 6.6.1, with our DFT code for the band gap and the permittivities, and pydefect 0.10.1 for the correction", "known_error": "Seventeen donors' levels were 0.19 eV from measured ones on average, but the six deeper than 0.1 eV were 0.4 off and the worst 1.7."}, "notes": ["Charges from +1 to −1 were calculated, in a supercell of 80 atoms whose images lie 10.3 Å apart. There, at one mean-value k-point, away from Γ, VASP relaxed ten defect structures with PBEsol, and then, with r²SCAN, the best at each charge that the defect held. A relaxation stops, often at its first step in the second functional, once it is predicted to gain under 4 meV more in the first or 8 meV in the second, and that gain is counted. One that runs out of steps may have up to 50 meV left. The size correction (after Kumagai and Oba) uses a static permittivity of 16.7 to 17.5 by axis.", "The host's Co may turn high-spin beside a defect, which wasn't sought, so lower states may have been missed.", "The remaining notes are on the crystal's structure and ground state.", "A real form can lie above another if it is made at high pressure or temperature. DFT can also misrank two forms, as r²SCAN puts rutile above anatase, and hcp Co above bcc."], "caution": "Some of these results are doubtful; see the notes after them.", "values": {"stable_charges": null, "transition_levels": null}, "structure": {"cell": {"a": 5.413, "b": 7.358, "c": 5.131}, "sites": [["Y", "4c", 0.0697, 0.25, 0.4816], ["Co", "4a", 0, 0, 0], ["O", "4c", 0.4739, 0.25, 0.5968], ["O", "8d", 0.2, 0.5488, 0.6945]], "relaxed_in": "r²SCAN", "starting_structure": "a calculated one from the Materials Project"}, "ground_state": {"method": "r²SCAN", "program": "our DFT code", "energy_above_hull_meV_per_atom": 14, "magnetic_order": "none"}, "notes_on_the_results": {"notes": ["VASP then ran DD-RSH-CAM on two of the defect's structures and on the perfect cell, with the atoms held. Those are the states that were stable in r²SCAN or might become so, with any other spin that lay lowest in PBEsol but that neither of the two could hold, and the hybrid hasn't tested any other charge. The valence-band top is the perfect cell's highest level, moved by r²SCAN's step from its k-point to the true top, and the gap of 4.6 eV is DD-RSH-CAM's by our DFT code. DD-RSH-CAM's share of exact exchange falls from 100% at short range to 12% at long range, which is the inverse of the crystal's electronic permittivity, and is half way between at 0.3 Å. Where a band edge is made of d levels whose shell isn't full, DD-RSH-CAM's gap can be far too wide: by 1 to 3 eV in the monoxides from MnO to NiO (Liu et al., 2020, J. Phys.: Condens. Matter 32, 015502). In our tests it is 0.7 eV too wide in TiO₂, whose shell is empty, and in LiCoO₂, whose cobalt has no moment, it is 6.5 eV where HSE06 gives 4.2.", "Its levels in DD-RSH-CAM aren't settled, since not every run finished soundly.", "Counting from the valence-band top, the study from r²SCAN's energies, in HSE06's gap of 3.2 eV, has (+1/0) shallow, about 0.076 eV from the conduction-band bottom by a hydrogen-like model. Not all of that study's levels are settled.", "These further numbers aren't settled. DD-RSH-CAM has only a state at a charge of +1, and so no level.", "The remaining notes are on the crystal's structure and ground state.", "The crystal lies 14 meV per atom above another structure of this formula, one from our own calculations in space group P2_1/m.", "At its size, the gap in r²SCAN is typically 20 to 40% too narrow, by our tests, and can be under half the real one."]}, "run_times": {"this_property": ["Our DFT code, r²SCAN DFPT permittivity and Born charges with their ground state (20 atoms, 120 k-points, further k-points of its own for the field's response): 68 s on 16 vCPUs (AMD EPYC).", "Our DFT code, RPA@r²SCAN dielectric matrix at one q-point with its ground state (20 atoms, 4 k-points, 852 empty bands, 150 eV screening cutoff): 19 s on 16 vCPUs (AMD EPYC).", "Our DFT code, DD-RSH-CAM single point (20 atoms, 90 k-points): 92 s on 16 vCPUs (AMD EPYC).", "Our DFT code, DD-RSH-CAM's screened stand-in single point with band energies (20 atoms, 90 k-points, bands at 4 k-points): 3.0 min on 16 vCPUs (AMD EPYC).", "Our DFT code, r²SCAN single point, 2 runs (20 atoms): 9 s (54 k-points) and 15 s (200 k-points) on 4 vCPUs (AMD EPYC).", "Our DFT code, HSE06 single point with band energies (20 atoms, 90 k-points, bands at 4 k-points): 3.4 min on 16 vCPUs (AMD EPYC).", "Our DFT code, r²SCAN single point with band energies (20 atoms, 96 k-points, bands at 4 k-points): 21 s on 4 vCPUs (AMD EPYC).", "Our DFT code, r²SCAN DFPT Γ-point phonons, permittivity and Born charges with their ground state (20 atoms, 120 k-points, further k-points of its own for the field's response): 3.2 min on 16 vCPUs (AMD EPYC).", "pydefect, finite-size charge corrections, 13 runs: 2 to 5 s each on 4 vCPUs, summing to 37 s.", "Its runs, timed or not, include those on the perfect crystal, and the semilocal search for the defect's structures."]}}